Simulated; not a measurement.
{"formula": "Pt2PdSn", "space_group": "P4/mmm", "property": "electric field gradients and quadrupole couplings", "method": {"name": "r²SCAN", "program": "our DFT code", "known_error": "These runs use's own PAW data, which differ from the ground state's."}, "notes": ["The gradients are for atoms at rest. Vzz is the tensor's principal value of largest size. A coupling is the size of eQVzz/h, for the isotope's tabulated quadrupole moment Q (Stone, IAEA, INDC(NDS)-0833, 2021).", "Spin–orbit coupling is left out, which can move the gradients at and beside Pt and Sn. In our tests it moved some heavy elements' by next to nothing, and Bi's in Bi₂Se₃ by over half.", "We haven't compared a gradient at Pt with measurement, so the known error doesn't cover it."], "caution": "Some of these results are doubtful; see the notes after them.", "structure": {"cell": {"a": 4.014, "c": 4.016}, "sites": [["Pt", "2e", 0, 0.5, 0.5], ["Pd", "1a", 0, 0, 0], ["Sn", "1c", 0.5, 0.5, 0]], "relaxed_in": "r²SCAN", "starting_structure": "a calculated one from the Alexandria database"}, "values": {"sites": {"Pt": {"Vzz_1e21_V_per_m2": -19.7, "asymmetry": 0.01, "Vzz_axis": "at right angles to c"}, "Pd": {"Vzz_1e21_V_per_m2": -8.01, "asymmetry": 0.0, "isotope": "105Pd", "quadrupole_coupling_size_MHz": 128, "highest_NQR_line_MHz": 38.4}, "Sn": {"Vzz_1e21_V_per_m2": -0.3, "asymmetry": 0.0}}}, "ground_state": {"method": "r²SCAN", "program": "our DFT code", "energy_above_hull_meV_per_atom": 0, "magnetic_order": "none"}, "notes_on_the_results": {"notes": ["Among the atoms of Pt, Vzz lies along 2 different directions.", "By Löwdin's projections in our DFT code, Pt's d orbitals hold 9.09 electrons, and dxy + dx²−y² − (dxz + dyz)/2 − dz² is −0.02, with z along the axis of Vzz. These counts move charge from anions to cations, so they compare only between sites with like neighbours, and to about 0.03 electron. A positive imbalance makes Vzz more positive, but uneven p orbitals, which aren't counted, often outweigh it.", "The gradient at Pt and Pd is what is left of large parts that cancel. In our repeats of gradients over 0.3 × 10²¹ V/m² that passed our other checks, our DFT code's and VASP's sizes differed by over a quarter at 3 of 36 sites of Pd.", "At Pd and Sn, a coarser mesh of k-points may change the gradient by up to a quarter, or by 0.04 × 10²¹ V/m² where it is small."]}, "run_times": {"this_property": ["Our DFT code, r²SCAN single point with electric field gradients (4 atoms, 14,896 k-points): 52 s on 4 vCPUs (Intel Xeon).", "Our DFT code, r²SCAN single point with electric field gradients on a coarser k-mesh as a check (4 atoms, 6,000 k-points): 90 s on 4 vCPUs (Intel Xeon).", "Our DFT code, r²SCAN single point (4 atoms, 3,168 k-points): 19 s on 4 vCPUs (AMD EPYC).", "Together these used 11 vCPU-minutes."]}}